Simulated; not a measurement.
{"formula": "Rb3FeCl5", "space_group": "I422", "property": "orbital make-up of the electronic states", "method": {"name": "r²SCAN+U+rVV10 (U = 2.5 eV on Fe), with Löwdin's projections of the states", "program": "our DFT code", "known_error": "In our tests on eleven compounds of Cr to Ni, VASP's U, which acts on other orbitals than our DFT code's, gave the d states 1 to 9 points more of the valence edge, in one made the lowest empty state another band's, and moved the d states' centre up by up to 0.4 eV and the anion's p down by up to 0.6 in the five where those were compared, while another choice of orbitals often changes a share by 10 to 60% of itself."}, "notes": ["Our DFT code projects the states on free atoms' orbitals, made orthogonal by Löwdin's method, and our own script averages over energy, so counts and shares are approximate.", "A shell's centre is the mean energy of the middle 80% of its filled states, over all its element's atoms, and its marks are the means around their 10% and 90% points. Its count includes its share of the bonds, so a formally empty shell has one too.", "Energies are from the valence-band top, and states are counted down to −12 eV, or −17 for Rb 4p and Cl 3p. A shell may have gaps between its marks, so its centre is a mean and needn't be a level. Weight in a distant band can pull a mark far out, and the centre too.", "The U lowers the filled states of the shell that it acts on and raises the empty ones, so these figures depend on its size.", "The shares of the highest filled and the lowest empty state are means over any states that are degenerate with them. Those within 0.3 eV can differ, since a flatter band nearby can outweigh that state.", "The rest of the states lies in shells that aren't named, such as most elements' outer s, or in no orbital, as between the atoms. Most metals' empty p shells aren't projected on, so their neighbours' counts and shares take in part of that weight.", "These states are calculated without spin–orbit coupling, which would split Rb 4p.", "The remaining notes are on the crystal's structure and ground state.", "In our tests on five chlorides and bromides, the gap in r²SCAN with a U was up to 1.5 eV too narrow.", "r²SCAN+U+rVV10 can choose the wrong magnetic order, or give one to a crystal that really has none.", "With a U, an order of the d orbitals can distort a crystal far more than it really does."], "caution": "The crystal's structure or ground state is in some doubt; see the notes after the results.", "structure": {"cell": {"a": 8.626, "c": 14.311}, "sites": [["Rb", "2a", 0, 0, 0], ["Rb", "2b", 0, 0, 0.5], ["Rb", "8j", 0.1579, 0.6579, 0.25], ["Fe", "4c", 0, 0.5, 0], ["Cl", "4e", 0, 0, 0.2437], ["Cl", "16k", 0.1448, 0.3452, 0.4021]], "relaxed_in": "r²SCAN+U+rVV10 (U = 2.5 eV on Fe)", "starting_structure": "a calculated one from the Materials Project"}, "values": {"filled_shells": {"Rb 4p": {"electrons_per_atom": 6.0, "centre_eV": -9.65, "lower_mark_eV": -9.8, "upper_mark_eV": -9.5}, "Fe 3d": {"electrons_per_atom": 6.2, "centre_eV": -3.64, "lower_mark_eV": -5.2, "upper_mark_eV": -0.5}, "Cl 3p": {"electrons_per_atom": 5.7, "centre_eV": -2.24, "lower_mark_eV": -3.8, "upper_mark_eV": -1.0}}, "shares_within_0.3_eV_of_the_valence_band_top_percent": {"Fe 3d": 76, "Cl 3p": 22, "the rest": 1}, "shares_within_0.3_eV_of_the_conduction_band_bottom_percent": {"Fe 3d": 90, "Cl 3p": 6, "the rest": 4}, "shares_of_the_highest_filled_state_percent": {"Fe 3d": 76, "Cl 3p": 23, "the rest": 1}, "shares_of_the_lowest_empty_state_percent": {"Fe 3d": 92, "Cl 3p": 5, "the rest": 3}}, "ground_state": {"method": "r²SCAN+U+rVV10", "program": "our DFT code", "energy_above_hull_meV_per_atom": 15, "magnetic_order": "antiferromagnetic", "kind_of_order_is_decided_in_this_method": false}, "notes_on_the_results": {"notes": ["The highest energy at which Rb 4p holds most of the states is −9.39 eV, and the next band begins 4.10 eV above that.", "The remaining notes are on the crystal's structure and ground state.", "The crystal's relaxation began in space group I4/mcm with 18 atoms in the primitive cell, and didn't keep that symmetry.", "The magnetic order is undecided, since the lowest states are too close to rank with confidence.", "The gap depends on the order: in r²SCAN+U+rVV10 and on the same k-points, another state, with a net moment of 4.0 μB per formula unit, has a gap that is 0.05 eV narrower.", "The electrons with a U may settle in several states, and this is the lowest that a search found in this cell."]}, "run_times": {"this_property": ["Our DFT code, r²SCAN+U+rVV10 single point with density of states (18 atoms, 4×4×4 k-mesh, 8×8×8 k-mesh for the density of states, spin-polarised): 2.1 min on 16 vCPUs (AMD EPYC)."]}}